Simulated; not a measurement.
{"formula": "AlAs", "space_group": "F-43m", "property": "the optical frequencies, with the atoms that move in each", "method": {"name": "lattice dynamics at Γ, starting from the crystal as relaxed in B3LYP", "program": "our DFT code", "run_in": "B3LYP", "as_run": ["Our DFT code calculated the vibrations at Γ by perturbation theory in B3LYP, for the relaxed crystal."], "in_general": "The harmonic frequencies at the zone centre of the primitive cell are calculated in the ground state's own method and magnetic order, for a metal or an insulator. They leave out the longitudinal shift, anharmonicity and the rest of the zone, so they can't show that a crystal is stable. Against 15 or more crystals' measurements, r²SCAN's and HSE06's highest frequency was typically 2 or 3% off, more if soft. Our DFT code gives the force constants, or VASP the forces on displaced atoms, from which our own scripts take them. The scripts impose the crystal's symmetry and the acoustic sum rule, and find the modes."}, "notes": ["Our DFT code calculated the vibrations at Γ by perturbation theory in B3LYP, for the relaxed crystal."], "structure": {"cell": {"a": 5.736}, "sites": [["Al", "4a", 0, 0, 0], ["As", "4c", 0.25, 0.25, 0.25]], "relaxed_in": "B3LYP", "starting_structure": "a measured one from the Crystallography Open Database"}, "values": {"lowest_optical_vibration_at_Γ_in_cm⁻¹": 351, "highest_vibration_at_Γ_without_the_longitudinal_shift_in_cm⁻¹": 351}, "notes_on_the_results": {"notes": ["Optical vibrations at Γ in cm⁻¹: 351 (×3). Its kinetic energy is 74% Al and 26% As. In a polar crystal these are the transverse frequencies.", "Each element's frequency in cm⁻¹, if one of its atoms moved in every primitive cell, all in step, with the other atoms held, as a root mean square over sites and directions: Al 301 and As 180. The root mean square of all the frequencies at Γ, with the three acoustic ones as zero, is 248 cm⁻¹."]}, "run_times": {"this_calculation": ["Our DFT code, B3LYP DFPT Γ-point phonons with their ground state (2 atoms, 7×7×7 k-mesh): 27 s on 16 vCPUs (Intel Xeon)."]}}